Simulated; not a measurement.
{"formula": "VBe12", "space_group": "I4/mmm", "property": "plasma frequency and Fermi velocity", "method": {"name": "r²SCAN", "program": "The DFT code and BoltzTraP2 26.3.1", "known_error": "In our tests on 28 metals, its plasma frequencies missed the measured ones by 13% in the median and were mostly too high, most of all in the magnets Fe and FeSn, at 1.7 and 2.6 times the measured."}, "notes": ["BoltzTraP2 interpolated the bands from 252 irreducible k-points. The sums over the Fermi surface are at 300 K, without spin–orbit coupling. The plasma frequency is Drude's, unscreened. All electrons are taken to have one mean free path λ, which isn't calculated. Correlations that make electrons heavier are left out.", "These are the figures of the magnetic order that is given, and can change much with that order.", "The remaining notes are on the crystal's structure and ground state.", "r²SCAN can give a metal moments that are too large, or that the real one lacks, and can choose the wrong order."], "values": {"plasma_frequency_eV": 4.03, "rms_fermi_velocity_1e5_m_per_s": 6.18, "resistivity_times_mean_free_path_1e-16_ohm_m2": 20.2, "lowest_plasma_frequency_eV": 3.29, "highest_plasma_frequency_eV": 5.19, "resistivity_times_mean_free_path_along_best_axis_1e-16_ohm_m2": 12.9, "resistivity_times_mean_free_path_along_worst_axis_1e-16_ohm_m2": 28.0}, "structure": {"cell": {"a": 7.213, "c": 4.139}, "sites": [["V", "2a", 0, 0, 0], ["Be", "8f", 0.25, 0.25, 0.25], ["Be", "8i", 0.3488, 0, 0], ["Be", "8j", 0.2884, 0.5, 0]], "relaxed_in": "r²SCAN", "starting_structure": "a calculated one from the Materials Project"}, "ground_state": {"method": "r²SCAN", "program": "dft", "energy_above_hull_meV_per_atom": 0, "magnetic_order": "antiferromagnetic"}, "notes_on_the_results": {"notes": ["The plasma frequency is 3.29 eV in the ab plane and 5.19 along c, with a root mean square of 4.03.", "The resistivity times λ is 28.0 × 10⁻¹⁶ Ω m² in the ab plane and 12.9 along c, with a harmonic mean of 20.2."]}, "run_times": {"this_property": ["r²SCAN single point with band energies, 5 runs (26 atoms, 400 k-points, spin-polarised): from 11 s (bands at 48 k-points) to 22 s (bands at 320 k-points) on 16 vCPUs (AMD EPYC), summing to 87 s.", "BoltzTraP2, band interpolation and Boltzmann transport, 3 runs (26 atoms): from 4 s (12 bands, 48 irreducible k-points) to 8 s (14 bands, 252 irreducible k-points) on 4 vCPUs (AMD EPYC), summing to 17 s.", "Together these used 24 vCPU-minutes."]}}